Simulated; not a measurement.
{"material": "AlAs₀.₁₂₅P₀.₃₇₅Sb₀.₅/Zn₀.₈₇₅Cd₀.₁₂₅S₀.₅Te₀.₅ on InP(110)", "family": "junctions between semiconductors of different families", "design": {"substrate": "InP", "face": "110", "first": "AlAs0.125P0.375Sb0.5", "second": "Zn0.875Cd0.125S0.5Te0.5"}, "junction": "AlAs₀.₁₂₅P₀.₃₇₅Sb₀.₅/Zn₀.₈₇₅Cd₀.₁₂₅S₀.₅Te₀.₅ on InP(110)", "substrate": "InP", "face": "110", "method": "VASP. Each layer is strained to the substrate's lattice and relaxed in r²SCAN+rVV10. Its band edges are HSE06's, plus the shift that spin–orbit coupling gives the valence edge in r²SCAN. A superlattice of the two, relaxed in r²SCAN, lines them up. An alloy's conduction edge is the centre of its lowest unfolded valley. Its valence edge comes from the centre of its cell's three top levels, split again by the standard three-band formula, with its parents' calculated splitting under this strain and the cell's own strength of spin–orbit coupling.", "check_against_measurements": {"summary": "Against 14 measured junctions between families, the barrier for holes missed by 0.38 eV on average and by up to 0.75. Ten have germanium or its tin alloy as one side, six of them from one laboratory, and all ten steps came out too large in size. Only two join a III–V to a II–VI, and both came out about 0.2 eV too small. The other two, with silicon and copper chloride, came out 0.6 eV too small, and silicon-rich layers were left out of these rules after that was seen. Ten were measured on (001), where the offset depends on the interface's make-up, and all were calculated on (110). Barriers for electrons missed by 0.34 on average, their changes were no better than predicting none, and the gaps weren't scored.", "properties": {"barrier for holes": {"bar": "missed, with values 0.38 eV off on average against a bar of 0.34, though its error in a change is 0.17 where predicting no change has 0.49", "least_change_taken_as_resolved": "0.65 eV"}}, "failed": {"barrier for electrons": "an error in a change of 0.34 eV, against a bar of 0.17 and 0.33 for predicting no change"}}, "limits": "The atoms are at rest and the interfaces abrupt. Each layer is taken as coherent and uniform, whether or not it could be grown so. This method's gaps are mostly too small, by up to about 0.3 eV in cubic III–V compounds, 0.5 in cubic II–VI ones and 0.9 in ZnO, so it can close a narrow gap that is really open. Real interfaces between families mix and dope each other, which is left out. Against the centre of the top levels in cells of 256 atoms, in r²SCAN without spin–orbit coupling, an alloy's valence edge was mostly within 0.04 eV, but up to 0.12 too low in alloys of very unlike anions, whose highest, partly localised level lay up to 0.18 above it. The small cell also mixes the valleys, so the conduction edge can lie 0.3 eV above the cell's lowest level, and is then uncertain by about 0.1.", "definition": "A barrier is the step in energy that a carrier meets in passing from the first layer into the second, as the mean of the superlattice's two interfaces. For electrons it is the second layer's conduction edge less the first's, and for holes the first layer's valence edge less the second's.", "barriers_eV": {"HSE06": {"electrons": -0.18, "holes": 0.494}, "HSE06 with spin–orbit coupling": {"electrons": -0.18, "holes": 0.473}}, "alignment_as_calculated": "of type II, with electrons in the second layer and holes in the first, whose edges lie 1.31 eV apart, though its smaller barrier is near enough to zero for the method's error to change the type", "first_layer": {"material": "AlAs0.125P0.375Sb0.5", "cell": "one special quasirandom structure of 32 atoms", "unstrained_a_by_Vegards_law_A": 5.839, "mean_strain_in_plane_percent": 0.79, "strain_along_growth_axis_percent": -0.62, "mean_tensile_stress_in_plane_GPa": 1.4, "mean_bond_lengths_A": {"Al–As": 2.486, "Al–P": 2.417, "Al–Sb": 2.65}, "band_gap_eV": {"HSE06": 1.598, "HSE06 with spin–orbit coupling": 1.49}, "HSE06_valleys_above_conduction_edge_eV": {"X": [0.06, 0.06, 0.0], "Δ": [0.15, 0.15, 0.09], "L": [0.54, 0.54, 0.67, 0.68], "Γ": [0.76]}, "splitting_of_top_two_valence_bands_from_its_parents_under_this_strain_eV": 0.066, "small_cells_own_highest_level_above_the_valence_edge_eV": 0.119, "structure_before_relaxing": {"cell_A": [[8.323, 0.0, 0.0], [0.0, 11.77, 0.0], [0.0, 0.0, 8.219]], "symbols": ["Al", "As", "Al", "Sb", "Al", "P", "Al", "Sb", "Al", "P", "Al", "Sb", "Al", "Sb", "Al", "P", "Al", "As", "Al", "Sb", "Al", "Sb", "Al", "P", "Al", "Sb", "Al", "P", "Al", "Sb", "Al", "P"], "positions_A": [[0.0, 0.0, 1.027], [0.0, 1.471, 3.082], [2.081, 2.942, 3.082], [2.081, 4.414, 1.027], [0.0, 0.0, 5.137], [0.0, 1.471, 7.191], [2.081, 2.942, 7.191], [2.081, 4.414, 5.137], [0.0, 5.885, 1.027], [0.0, 7.356, 3.082], [2.081, 8.828, 3.082], [2.081, 10.299, 1.027], [0.0, 5.885, 5.137], [0.0, 7.356, 7.191], [2.081, 8.828, 7.191], [2.081, 10.299, 5.137], [4.161, 0.0, 1.027], [4.161, 1.471, 3.082], [6.242, 2.942, 3.082], [6.242, 4.414, 1.027], [4.161, 0.0, 5.137], [4.161, 1.471, 7.191], [6.242, 2.942, 7.191], [6.242, 4.414, 5.137], [4.161, 5.885, 1.027], [4.161, 7.356, 3.082], [6.242, 8.828, 3.082], [6.242, 10.299, 1.027], [4.161, 5.885, 5.137], [4.161, 7.356, 7.191], [6.242, 8.828, 7.191], [6.242, 10.299, 5.137]]}, "structure_after_relaxing": {"cell_A": [[8.323, 0.0, 0.0], [0.0, 11.77, 0.0], [0.0, 0.0, 8.207]], "symbols": ["Al", "As", "Al", "Sb", "Al", "P", "Al", "Sb", "Al", "P", "Al", "Sb", "Al", "Sb", "Al", "P", "Al", "As", "Al", "Sb", "Al", "Sb", "Al", "P", "Al", "Sb", "Al", "P", "Al", "Sb", "Al", "P"], "positions_A": [[-0.148, 0.093, 0.985], [-0.045, 1.39, 3.115], [2.083, 2.685, 3.09], [2.01, 4.36, 1.063], [-0.022, -0.042, 5.15], [-0.072, 1.378, 7.125], [1.883, 2.763, 7.175], [2.043, 4.371, 5.1], [-0.012, 6.067, 1.212], [-0.065, 7.461, 3.155], [1.911, 8.835, 3.242], [2.051, 10.353, 1.051], [-0.156, 5.893, 4.981], [-0.045, 7.433, 7.145], [2.078, 8.971, 6.99], [2.027, 10.377, 5.075], [4.341, -0.044, 1.149], [4.222, 1.393, 3.137], [6.26, 2.847, 3.222], [6.294, 4.368, 1.047], [4.168, -0.179, 5.03], [4.195, 1.413, 7.148], [6.406, 2.923, 7.014], [6.318, 4.349, 5.084], [4.151, 5.889, 1.013], [4.194, 7.439, 3.13], [6.382, 8.983, 3.096], [6.306, 10.362, 1.068], [4.352, 5.718, 5.125], [4.219, 7.446, 7.114], [6.26, 9.12, 7.179], [6.283, 10.365, 5.098]]}}, "second_layer": {"material": "Zn0.875Cd0.125S0.5Te0.5", "cell": "one special quasirandom structure of 32 atoms", "unstrained_a_by_Vegards_law_A": 5.787, "mean_strain_in_plane_percent": 1.69, "strain_along_growth_axis_percent": -1.23, "mean_tensile_stress_in_plane_GPa": 2.1, "mean_bond_lengths_A": {"Cd–S": 2.553, "Cd–Te": 2.762, "Zn–S": 2.392, "Zn–Te": 2.638}, "band_gap_eV": {"HSE06": 1.913, "HSE06 with spin–orbit coupling": 1.783}, "HSE06_valleys_above_conduction_edge_eV": {"Γ": [0.0], "L": [0.86, 0.92, 1.12, 1.12], "X": [1.27, 1.28, 1.14], "Δ": [1.36, 1.36, 1.25]}, "splitting_of_top_two_valence_bands_from_its_parents_under_this_strain_eV": 0.124, "small_cells_own_highest_level_above_the_valence_edge_eV": 0.103, "structure_before_relaxing": {"cell_A": [[8.323, 0.0, 0.0], [0.0, 11.77, 0.0], [0.0, 0.0, 8.102]], "symbols": ["Zn", "S", "Zn", "S", "Zn", "S", "Zn", "S", "Zn", "S", "Zn", "S", "Zn", "Te", "Zn", "Te", "Zn", "S", "Cd", "S", "Cd", "Te", "Zn", "Te", "Zn", "Te", "Zn", "Te", "Zn", "Te", "Zn", "Te"], "positions_A": [[0.0, 0.0, 1.013], [0.0, 1.471, 3.038], [2.081, 2.942, 3.038], [2.081, 4.414, 1.013], [0.0, 0.0, 5.064], [0.0, 1.471, 7.089], [2.081, 2.942, 7.089], [2.081, 4.414, 5.064], [0.0, 5.885, 1.013], [0.0, 7.356, 3.038], [2.081, 8.828, 3.038], [2.081, 10.299, 1.013], [0.0, 5.885, 5.064], [0.0, 7.356, 7.089], [2.081, 8.828, 7.089], [2.081, 10.299, 5.064], [4.161, 0.0, 1.013], [4.161, 1.471, 3.038], [6.242, 2.942, 3.038], [6.242, 4.414, 1.013], [4.161, 0.0, 5.064], [4.161, 1.471, 7.089], [6.242, 2.942, 7.089], [6.242, 4.414, 5.064], [4.161, 5.885, 1.013], [4.161, 7.356, 3.038], [6.242, 8.828, 3.038], [6.242, 10.299, 1.013], [4.161, 5.885, 5.064], [4.161, 7.356, 7.089], [6.242, 8.828, 7.089], [6.242, 10.299, 5.064]]}, "structure_after_relaxing": {"cell_A": [[8.323, 0.0, 0.0], [0.0, 11.77, 0.0], [0.0, 0.0, 8.083]], "symbols": ["Zn", "S", "Zn", "S", "Zn", "S", "Zn", "S", "Zn", "S", "Zn", "S", "Zn", "Te", "Zn", "Te", "Zn", "S", "Cd", "S", "Cd", "Te", "Zn", "Te", "Zn", "Te", "Zn", "Te", "Zn", "Te", "Zn", "Te"], "positions_A": [[0.161, 0.145, 1.015], [0.17, 1.48, 3.001], [2.035, 2.964, 2.98], [2.01, 4.37, 1.05], [0.069, 0.305, 5.091], [0.069, 1.586, 7.138], [1.909, 3.118, 7.085], [2.004, 4.337, 4.99], [0.021, 5.717, 1.132], [0.073, 7.254, 2.95], [1.915, 8.783, 2.86], [2.006, 10.381, 1.077], [0.19, 5.882, 4.879], [0.056, 7.282, 7.117], [2.057, 8.954, 7.303], [1.96, 10.267, 5.042], [3.936, -0.006, 1.131], [3.963, 1.588, 2.855], [6.25, 2.743, 2.882], [6.311, 4.445, 0.982], [4.165, 0.13, 4.901], [4.131, 1.673, 7.197], [6.456, 2.974, 7.249], [6.284, 4.437, 5.085], [4.146, 5.556, 1.01], [4.129, 7.286, 2.984], [6.455, 8.62, 2.993], [6.258, 10.413, 1.064], [3.936, 5.703, 5.05], [4.089, 7.292, 7.123], [6.244, 8.786, 7.106], [6.413, 10.313, 5.005]]}}, "superlattice_before_relaxing": {"cell_A": [[8.323, 0.0, 0.0], [0.0, 11.77, 0.0], [0.0, 0.0, 32.579]], "symbols": ["Al", "As", "Al", "Sb", "Al", "P", "Al", "Sb", "Al", "P", "Al", "Sb", "Al", "Sb", "Al", "P", "Al", "As", "Al", "Sb", "Al", "Sb", "Al", "P", "Al", "Sb", "Al", "P", "Al", "Sb", "Al", "P", "Al", "As", "Al", "Sb", "Al", "P", "Al", "Sb", "Al", "P", "Al", "Sb", "Al", "Sb", "Al", "P", "Al", "As", "Al", "Sb", "Al", "Sb", "Al", "P", "Al", "Sb", "Al", "P", "Al", "Sb", "Al", "P", "Zn", "S", "Zn", "S", "Zn", "S", "Zn", "S", "Zn", "S", "Zn", "S", "Zn", "Te", "Zn", "Te", "Zn", "S", "Cd", "S", "Cd", "Te", "Zn", "Te", "Zn", "Te", "Zn", "Te", "Zn", "Te", "Zn", "Te", "Zn", "S", "Zn", "S", "Zn", "S", "Zn", "S", "Zn", "S", "Zn", "S", "Zn", "Te", "Zn", "Te", "Zn", "S", "Cd", "S", "Cd", "Te", "Zn", "Te", "Zn", "Te", "Zn", "Te", "Zn", "Te", "Zn", "Te"], "positions_A": [[8.174, 0.093, 0.985], [8.277, 1.39, 3.115], [2.083, 2.685, 3.09], [2.01, 4.36, 1.063], [8.301, 11.728, 5.15], [8.251, 1.378, 7.125], [1.883, 2.763, 7.175], [2.043, 4.371, 5.1], [8.311, 6.067, 1.212], [8.257, 7.461, 3.155], [1.911, 8.835, 3.242], [2.051, 10.353, 1.051], [8.167, 5.893, 4.981], [8.278, 7.433, 7.145], [2.078, 8.971, 6.99], [2.027, 10.377, 5.075], [4.341, 11.726, 1.149], [4.222, 1.393, 3.137], [6.26, 2.847, 3.222], [6.294, 4.368, 1.047], [4.168, 11.591, 5.03], [4.195, 1.413, 7.148], [6.406, 2.923, 7.014], [6.318, 4.349, 5.084], [4.151, 5.889, 1.013], [4.194, 7.439, 3.13], [6.382, 8.983, 3.096], [6.306, 10.362, 1.068], [4.352, 5.718, 5.125], [4.219, 7.446, 7.114], [6.26, 9.12, 7.179], [6.283, 10.365, 5.098], [8.174, 0.093, 9.191], [8.277, 1.39, 11.322], [2.083, 2.685, 11.297], [2.01, 4.36, 9.269], [8.301, 11.728, 13.357], [8.251, 1.378, 15.332], [1.883, 2.763, 15.382], [2.043, 4.371, 13.307], [8.311, 6.067, 9.419], [8.257, 7.461, 11.361], [1.911, 8.835, 11.449], [2.051, 10.353, 9.258], [8.167, 5.893, 13.188], [8.278, 7.433, 15.351], [2.078, 8.971, 15.197], [2.027, 10.377, 13.282], [4.341, 11.726, 9.356], [4.222, 1.393, 11.344], [6.26, 2.847, 11.428], [6.294, 4.368, 9.253], [4.168, 11.591, 13.236], [4.195, 1.413, 15.354], [6.406, 2.923, 15.22], [6.318, 4.349, 13.29], [4.151, 5.889, 9.219], [4.194, 7.439, 11.336], [6.382, 8.983, 11.302], [6.306, 10.362, 9.274], [4.352, 5.718, 13.332], [4.219, 7.446, 15.32], [6.26, 9.12, 15.386], [6.283, 10.365, 13.305], [0.161, 0.145, 17.428], [0.17, 1.48, 19.414], [2.035, 2.964, 19.393], [2.01, 4.37, 17.463], [0.069, 0.305, 21.504], [0.069, 1.586, 23.551], [1.909, 3.118, 23.498], [2.004, 4.337, 21.403], [0.021, 5.717, 17.546], [0.073, 7.254, 19.364], [1.915, 8.783, 19.273], [2.006, 10.381, 17.49], [0.19, 5.882, 21.292], [0.056, 7.282, 23.53], [2.057, 8.954, 23.716], [1.96, 10.267, 21.455], [3.936, 11.764, 17.545], [3.963, 1.588, 19.268], [6.25, 2.743, 19.295], [6.311, 4.445, 17.395], [4.165, 0.13, 21.314], [4.131, 1.673, 23.61], [6.456, 2.974, 23.663], [6.284, 4.437, 21.498], [4.146, 5.556, 17.423], [4.129, 7.286, 19.397], [6.455, 8.62, 19.407], [6.258, 10.413, 17.477], [3.936, 5.703, 21.464], [4.089, 7.292, 23.536], [6.244, 8.786, 23.519], [6.413, 10.313, 21.418], [0.161, 0.145, 25.511], [0.17, 1.48, 27.497], [2.035, 2.964, 27.476], [2.01, 4.37, 25.546], [0.069, 0.305, 29.587], [0.069, 1.586, 31.634], [1.909, 3.118, 31.581], [2.004, 4.337, 29.486], [0.021, 5.717, 25.629], [0.073, 7.254, 27.447], [1.915, 8.783, 27.356], [2.006, 10.381, 25.573], [0.19, 5.882, 29.375], [0.056, 7.282, 31.613], [2.057, 8.954, 31.799], [1.96, 10.267, 29.538], [3.936, 11.764, 25.628], [3.963, 1.588, 27.351], [6.25, 2.743, 27.378], [6.311, 4.445, 25.478], [4.165, 0.13, 29.397], [4.131, 1.673, 31.693], [6.456, 2.974, 31.746], [6.284, 4.437, 29.581], [4.146, 5.556, 25.506], [4.129, 7.286, 27.48], [6.455, 8.62, 27.49], [6.258, 10.413, 25.56], [3.936, 5.703, 29.547], [4.089, 7.292, 31.619], [6.244, 8.786, 31.602], [6.413, 10.313, 29.501]]}, "superlattice_after_relaxing": {"cell_A": [[8.323, 0.0, 0.0], [0.0, 11.77, 0.0], [0.0, 0.0, 32.579]], "symbols": ["Al", "As", "Al", "Sb", "Al", "P", "Al", "Sb", "Al", "P", "Al", "Sb", "Al", "Sb", "Al", "P", "Al", "As", "Al", "Sb", "Al", "Sb", "Al", "P", "Al", "Sb", "Al", "P", "Al", "Sb", "Al", "P", "Al", "As", "Al", "Sb", "Al", "P", "Al", "Sb", "Al", "P", "Al", "Sb", "Al", "Sb", "Al", "P", "Al", "As", "Al", "Sb", "Al", "Sb", "Al", "P", "Al", "Sb", "Al", "P", "Al", "Sb", "Al", "P", "Zn", "S", "Zn", "S", "Zn", "S", "Zn", "S", "Zn", "S", "Zn", "S", "Zn", "Te", "Zn", "Te", "Zn", "S", "Cd", "S", "Cd", "Te", "Zn", "Te", "Zn", "Te", "Zn", "Te", "Zn", "Te", "Zn", "Te", "Zn", "S", "Zn", "S", "Zn", "S", "Zn", "S", "Zn", "S", "Zn", "S", "Zn", "Te", "Zn", "Te", "Zn", "S", "Cd", "S", "Cd", "Te", "Zn", "Te", "Zn", "Te", "Zn", "Te", "Zn", "Te", "Zn", "Te"], "positions_A": [[8.216, 0.131, 1.04], [8.283, 1.462, 3.155], [2.086, 2.756, 3.095], [2.008, 4.406, 1.038], [8.31, 11.814, 5.208], [8.26, 1.474, 7.178], [1.886, 2.865, 7.218], [2.048, 4.449, 5.114], [8.331, 6.076, 1.346], [8.266, 7.559, 3.213], [1.921, 8.929, 3.342], [2.06, 10.395, 1.139], [8.171, 5.973, 5.03], [8.282, 7.511, 7.19], [2.079, 9.051, 7.083], [2.033, 10.46, 5.176], [4.326, 11.759, 1.236], [4.225, 1.464, 3.192], [6.264, 2.919, 3.333], [6.311, 4.423, 1.19], [4.167, 11.677, 5.096], [4.194, 1.512, 7.198], [6.409, 3.013, 7.105], [6.322, 4.43, 5.18], [4.155, 5.891, 1.104], [4.204, 7.531, 3.157], [6.39, 9.087, 3.184], [6.317, 10.439, 1.169], [4.356, 5.801, 5.156], [4.219, 7.523, 7.149], [6.262, 9.196, 7.23], [6.286, 10.457, 5.176], [8.18, 0.185, 9.24], [8.271, 1.471, 11.376], [2.08, 2.756, 11.374], [2.013, 4.441, 9.339], [8.319, 11.855, 13.442], [8.315, 1.534, 15.408], [1.917, 2.942, 15.519], [2.036, 4.464, 13.372], [8.318, 6.154, 9.461], [8.257, 7.564, 11.382], [1.911, 8.93, 11.549], [2.051, 10.441, 9.348], [8.177, 5.983, 13.187], [8.32, 7.431, 15.381], [2.061, 9.063, 15.347], [2.028, 10.463, 13.414], [4.339, 11.816, 9.392], [4.224, 1.476, 11.377], [6.258, 2.938, 11.515], [6.295, 4.46, 9.341], [4.158, 11.703, 13.285], [4.165, 1.53, 15.388], [6.402, 3.018, 15.332], [6.312, 4.442, 13.381], [4.149, 5.977, 9.261], [4.199, 7.546, 11.361], [6.386, 9.092, 11.305], [6.307, 10.46, 9.295], [4.33, 5.81, 13.336], [4.143, 7.426, 15.393], [6.236, 8.997, 15.19], [6.286, 10.465, 13.3], [0.132, 0.139, 17.34], [0.163, 1.408, 19.378], [2.03, 2.88, 19.397], [2.006, 4.289, 17.439], [0.062, 0.218, 21.443], [0.068, 1.486, 23.497], [1.914, 3.014, 23.464], [2.005, 4.25, 21.381], [0.021, 5.763, 17.371], [0.075, 7.141, 19.317], [1.905, 8.68, 19.157], [2.003, 10.298, 17.35], [0.187, 5.785, 21.252], [0.052, 7.196, 23.484], [2.056, 8.867, 23.606], [1.957, 10.181, 21.338], [3.945, 11.747, 17.435], [3.959, 1.521, 19.216], [6.249, 2.683, 19.159], [6.303, 4.376, 17.204], [4.167, 0.046, 21.249], [4.136, 1.567, 23.566], [6.456, 2.877, 23.581], [6.283, 4.335, 21.404], [4.138, 5.617, 17.259], [4.116, 7.177, 19.36], [6.45, 8.488, 19.339], [6.262, 10.353, 17.461], [3.942, 5.606, 21.43], [4.098, 7.213, 23.487], [6.249, 8.715, 23.473], [6.409, 10.214, 21.348], [0.162, 0.046, 25.458], [0.166, 1.396, 27.434], [2.037, 2.881, 27.405], [2.014, 4.289, 25.487], [0.031, 0.163, 29.484], [0.012, 1.406, 31.577], [1.868, 2.997, 31.462], [2.002, 4.244, 29.407], [0.019, 5.636, 25.591], [0.064, 7.147, 27.433], [1.904, 8.681, 27.26], [2.011, 10.281, 25.477], [0.151, 5.771, 29.372], [-0.023, 7.306, 31.586], [2.062, 8.86, 31.673], [1.944, 10.169, 29.411], [3.945, 11.659, 25.589], [3.96, 1.491, 27.314], [6.245, 2.655, 27.289], [6.313, 4.358, 25.394], [4.148, 0.025, 29.358], [4.173, 1.56, 31.675], [6.484, 2.891, 31.704], [6.278, 4.313, 29.52], [4.156, 5.483, 25.456], [4.118, 7.179, 27.452], [6.444, 8.513, 27.511], [6.267, 10.303, 25.557], [3.956, 5.6, 29.535], [4.187, 7.348, 31.519], [6.275, 9.022, 31.869], [6.385, 10.211, 29.531]]}, "run_times": ["r²SCAN+rVV10 relaxation of a strained layer in VASP, 2 runs (32 atoms): 1,497 to 3,040 s each on 16 vCPUs (AMD EPYC).", "r²SCAN and HSE06 levels of a strained layer in VASP, 2 runs (32 atoms): 811 to 1,891 s each on 16 vCPUs (AMD EPYC).", "r²SCAN levels of a strained layer, without and with spin–orbit coupling, in VASP, 2 runs (32 atoms): 413 to 819 s each on 16 vCPUs (AMD EPYC).", "r²SCAN relaxation of the superlattice in VASP (128 atoms): 2,125 s on 60 vCPUs (AMD EPYC)."]}